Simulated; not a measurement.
{"formula": "Tl3VF6", "space_group": "R-3m", "property": "orbital make-up of the electronic states", "method": {"name": "r²SCAN+U (U = 1 eV on V), with Löwdin's projections of the states", "program": "our DFT code", "known_error": "In our tests on eleven compounds of Cr to Ni, VASP's U, which acts on other orbitals than our DFT code's, gave the d states 1 to 9 points more of the valence edge, in one made the lowest empty state another band's, and moved the d states' centre up by up to 0.4 eV and the anion's p down by up to 0.6 in the five where those were compared, while another choice of orbitals often changes a share by 10 to 60% of itself."}, "notes": ["Our DFT code projects the states on free atoms' orbitals, made orthogonal by Löwdin's method, and our own script averages over energy, so counts and shares are approximate.", "A shell's centre is the mean energy of the middle 80% of its filled states, over all its element's atoms, and its marks are the means around their 10% and 90% points. Its count includes its share of the bonds, so a formally empty shell has one too.", "What a shell has below the lowest energy that is counted, as in the 2s bands of N, O and F, is left out, so its count can be short.", "Energies are from the valence-band top, and states are counted down to −12 eV, or −17 for Tl 6s. A shell may have gaps between its marks, so its centre is a mean and needn't be a level. Weight in a distant band can pull a mark far out, and the centre too.", "The U lowers the filled states of the shell that it acts on and raises the empty ones, so these figures depend on its size.", "The shares of the highest filled and the lowest empty state are means over any states that are degenerate with them. Those within 0.3 eV can differ, since a flatter band nearby can outweigh that state.", "The rest of the states lies in shells that aren't named, such as most elements' outer s, or in no orbital, as between the atoms. Most metals' empty p shells aren't projected on, so their neighbours' counts and shares take in part of that weight.", "These states are calculated without spin–orbit coupling, which would split Tl 6p.", "The remaining notes are on the crystal's structure and ground state.", "In our tests on five chlorides and bromides, the gap in r²SCAN with a U was up to 1.5 eV too narrow. We have tested no fluoride, whose gap may be several eV too narrow.", "r²SCAN+U can choose the wrong magnetic order, or give one to a crystal that really has none.", "With a U, an order of the d orbitals can distort a crystal far more than it really does."], "caution": "The crystal's structure or ground state is in some doubt; see the notes after the results.", "structure": {"cell": {"a": 6.021, "c": 18.476}, "sites": [["Tl", "3a", 0, 0, 0], ["Tl", "6c", 0, 0, 0.2198], ["V", "3b", 0, 0, 0.5], ["F", "18h", 0.1562, 0.8438, 0.5578]], "relaxed_in": "r²SCAN+U (U = 1 eV on V)", "starting_structure": "a calculated one from the Materials Cloud three-dimensional crystals database, as copied in the data set Massive Atomic Diversity"}, "values": {"filled_shells": {"Tl 6s": {"electrons_per_atom": 1.8, "centre_eV": -3.86, "lower_mark_eV": -6.4, "upper_mark_eV": -2.3}, "Tl 6p": {"electrons_per_atom": 0.4, "centre_eV": -4.81, "lower_mark_eV": -6.3, "upper_mark_eV": -2.6}, "V 3d": {"electrons_per_atom": 2.9, "centre_eV": -2.28, "lower_mark_eV": -6.0, "upper_mark_eV": 0.0}, "F 2p": {"electrons_per_atom": 5.6, "centre_eV": -4.58, "lower_mark_eV": -6.0, "upper_mark_eV": -3.3}}, "shares_within_0.3_eV_of_the_valence_band_top_percent": {"V 3d": 79, "F 2p": 18, "Tl 6p": 1, "the rest": 1}, "shares_within_0.3_eV_of_the_conduction_band_bottom_percent": {"V 3d": 86, "F 2p": 8, "Tl 6p": 4, "the rest": 1}, "shares_of_the_highest_filled_state_percent": {"V 3d": 77, "F 2p": 21, "the rest": 1}, "shares_of_the_lowest_empty_state_percent": {"V 3d": 85, "Tl 6p": 8, "F 2p": 6, "the rest": 1}, "other_spins_edge_below_the_valence_band_top_eV": 2.02, "other_spins_edge_above_the_conduction_band_bottom_eV": 0.77, "top_and_bottom_have_opposite_spins": false}, "ground_state": {"method": "r²SCAN+U", "program": "our DFT code", "energy_above_hull_meV_per_atom": 3, "magnetic_order": "ferromagnetic", "kind_of_order_is_decided_in_this_method": false}, "notes_on_the_results": {"notes": ["The remaining notes are on the crystal's structure and ground state.", "The crystal's relaxation moved far from the starting structure.", "The crystal's relaxation began in space group Fm-3m with 10 atoms in the primitive cell, and didn't keep that symmetry.", "The magnetic order is undecided, since the lowest states are too close to rank with confidence.", "The electrons with a U may settle in several states, and this is the lowest that a search found in this cell."]}, "run_times": {"this_property": ["Our DFT code, r²SCAN+U single point with density of states (10 atoms, 5×5×5 k-mesh, 11×11×11 k-mesh for the density of states, spin-polarised): 15 s on 16 vCPUs (AMD EPYC)."]}}